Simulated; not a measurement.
{"step": "NH3* → NH2* + H*", "covered_by": "(Cp)*, 2 in the cell, or 1.3 a nm²", "abbreviations": {"Cp": "cyclopentadienyl, C5H5"}, "face": "Ru(0001)", "about": "Part of a network of reactions for the thermal atomic layer deposition of Ru on itself. The slab was cut from the crystal at rev-vdW-DF2's lattice (a = 2.711, c = 4.276 Å), and is 6.4 Å thick, with its lowest 50% of atoms held. In rev-vdW-DF2's tests of this slab with Cl, CO and an adatom, a finer k-mesh than the energies' moved an energy of adsorption by up to 0.01 eV (0.5%), a wider cell (where the site was the same) by 0.01 eV (0.6%), and more held layers by 0.07 eV (3.3%), where the percentages are of those energies' mean size.", "method": "Plane-wave PAW DFT in our DFT code. rev-vdW-DF2 made the structures and vibrations, from starts that learned potentials proposed, and r²SCAN+rVV10, optB88-vdW and RPBE are single points on those structures. optB88-vdW is close kin to rev-vdW-DF2, so their agreement shows little. RPBE has no dispersion, so it binds large fragments too weakly, to the slab and to each other. A star marks what is adsorbed. Energies are electronic, with no zero-point energy unless they say so. PET-MAD ran with D3 dispersion. The slab is Ru100, with its lowest 50 atoms held, in a cell of 1.59 nm² by 22.5 Å, with a dipole correction. Its k-mesh is 2×2 shifted for structures and 3×3 shifted for energies, which are extrapolated from a Gaussian smearing of 0.2 eV. Each energy had a search for lower electronic states. rev-vdW-DF2's also tested for a magnet, and the other methods have spin only where it found one. In a bond or a structure the slab's atoms are marked (s) and the layer's (l), and z is from the slab's highest atom under the layer alone. Atoms count as bonded within 1.22 times the sum of their covalent radii plus 0.1 Å, and hollows of different stacking aren't told apart. Wavenumbers are with the slab held still, so by the reduced mass the stretch of a bond to one of its atoms is too low, by up to about half where that atom is much the lighter. The layer is held still too, so the stretch of a heavy atom's bond to one of its light atoms can be several times too low. The layer's copies are spectators, and whatever the equation names is added to them. Every structure has that same count, which stay whole on the slab but are arranged anew, and its energy is taken against the layer alone, as its own search arranged it, which needn't be the lowest way. What is added can squeeze the spectators into the rest of a small cell, which can cost more than on a wide face at this coverage. Only a metal atom that is added, bare or in a complex, may bond to spectators, and not if one of its ligands is their like. Any other bond to one counts as another species, and so as another step. Whether such a layer would form, or last at a process's temperature, isn't tested here. Each reactant and product is at its lowest found, in a cell of its own with the whole layer.", "the_layer_alone_in_rev-vdW-DF2": {"copies_by_their_bonds": {"C to 1 Ru (×5)": 2}}, "search": "The learned potential PET-MAD began 18 scans and 40 guesses with the bonds half made, tried tops in 112 further arrangements of the spectators, and refined the lowest. DFT tried 3 of its lowest paths, and a lower one may exist. Moves between sites, of the spectators too, are taken to be faster than the step.", "known_errors": ["Against 15 barriers of small molecules on Ru, Rh, Ir and NiAl, derived from measurements (three are those of functionals that match molecular beams, one of them RPBE), the mean absolute error was 0.41 eV (46% of the mean size) in rev-vdW-DF2, 0.50 (55%) in r²SCAN+rVV10, 0.35 (39%) in optB88-vdW and 0.16 (18%) in RPBE. On average rev-vdW-DF2 put the 7 from the gas 0.56 eV (77%) too low, the 5 splittings on the surface 0.29 eV (31%) too low and the 3 recombinations 0.28 eV (22%) too high. In rev-vdW-DF2, 29 differences between them of over 0.2 eV (0.87 on average) were 58% off, and 86% had the right sign. So rev-vdW-DF2 missed our pass mark (0.2 eV and 25%, with differences under 50% off and 85% right in sign). RPBE met it. Trends between faces are barely tested. No measured case had a halogen, a precursor or a large ligand, or was on Mo or a silicide.", "That check is of clean faces. Among spectators only two values were checked, water's binding among O on Ru and CO's barrier to burning among O on Rh (with 0.44 of a layer, against the measured 0.5), and the mean absolute error was 0.18 eV (20% of the mean size) in rev-vdW-DF2, 0.33 (37%) in r²SCAN+rVV10, 0.18 (21%) in optB88-vdW and 0.27 (30%) in RPBE. These are too few for a pass.", "A lower arrangement may exist. A fragment that is no step's reactant has seldom had such a start.", "Of 161 random states and tops on covered faces, a search twice as long from another seed found one lower by over 0.1 eV for 29 (18%), by 1.12 eV at most, and only a higher one for 25. It found one for 1 of the 2 that had none.", "In 14 random cases with no spin in the narrower cells, VASP's r²SCAN+rVV10 gave the saddles' heights over their two ends within 0.008 eV of this program's on average (1.0% of their mean size), and 0.04 eV at worst."], "outcome": "The top is a saddle that was converged on DFT's forces, with a negative curvature along its mode. DFT relaxations from its two sides gave the structures before and after it. Those could stop at 0.05 eV/Å, so either may be a shelf and no true minimum.", "top_above_the_reactants_eV": {"covered": {"rev-vdW-DF2": 1.17, "r²SCAN+rVV10": 1.24, "optB88-vdW": 1.21, "RPBE": 1.29, "range": "0.12 eV, 10% of their mean size (0.07 eV without RPBE)"}, "clean": {"rev-vdW-DF2": 1.21, "r²SCAN+rVV10": 1.24, "optB88-vdW": 1.27, "RPBE": 1.36}}, "top_above_the_free_molecule_eV": {"covered": {"rev-vdW-DF2": 0.15, "r²SCAN+rVV10": 0.1, "optB88-vdW": 0.2, "RPBE": 0.83, "range": "0.73 eV, 228% of their mean size (0.10 eV without RPBE)", "signs": "agree"}, "clean": {"rev-vdW-DF2": 0.03, "r²SCAN+rVV10": -0.06, "optB88-vdW": 0.1, "RPBE": 0.72}}, "top_above_the_products_eV": {"covered": {"rev-vdW-DF2": 1.45, "r²SCAN+rVV10": 1.57, "optB88-vdW": 1.44, "RPBE": 1.39, "range": "0.18 eV, 12% of their mean size (0.13 eV without RPBE)"}, "clean": {"rev-vdW-DF2": 1.39, "r²SCAN+rVV10": 1.48, "optB88-vdW": 1.39, "RPBE": 1.38}}, "reaction_energy_eV": {"covered": {"rev-vdW-DF2": -0.28, "r²SCAN+rVV10": -0.34, "optB88-vdW": -0.23, "RPBE": -0.1, "range": "0.24 eV, 101% of their mean size (0.11 eV without RPBE)", "signs": "agree"}, "clean": {"rev-vdW-DF2": -0.18, "r²SCAN+rVV10": -0.24, "optB88-vdW": -0.12, "RPBE": -0.01}}, "rise_of_the_top_from_the_clean_face_eV": {"rev-vdW-DF2": 0.12, "r²SCAN+rVV10": 0.16, "optB88-vdW": 0.1, "RPBE": 0.11, "range": "0.06 eV, 49% of their mean size (0.06 eV without RPBE)", "signs": "agree"}, "rates": {"about": "By transition-state theory, at kT/h over the highest in free energy of the top and the two sides, with no tunnelling, diffusion or count of equivalent paths. Where two fragments meet, a constant is per site, and is to be multiplied by both coverages. The adsorbate's atoms vibrate harmonically on a rigid slab, with imaginary modes and those under 50 cm⁻¹ raised to that, which understates the entropy of what is loosely bound. They leave out the layer's own vibrations and the entropy of its arrangements.", "°C": [200, 300, 400], "forward": {"rev-vdW-DF2_zero_point_change_to_the_top_eV": -0.25, "rev-vdW-DF2_prefactor_over_the_top_at_300_°C_per_s": "3.4e+12", "log10_rate_constant_per_s": {"rev-vdW-DF2": [2.6, 4.4, 5.7], "r²SCAN+rVV10": [2.0, 3.9, 5.2], "optB88-vdW": [2.2, 4.1, 5.4], "RPBE": [1.3, 3.3, 4.8], "range": [1.3, 1.1, 0.9], "range_without_RPBE": [0.6, 0.5, 0.5]}}, "backward": {"rev-vdW-DF2_zero_point_change_to_the_top_eV": -0.09, "rev-vdW-DF2_prefactor_over_the_top_at_300_°C_per_s": "3.4e+13", "log10_rate_constant_per_s": {"rev-vdW-DF2": [-1.1, 1.6, 3.4], "r²SCAN+rVV10": [-2.3, 0.5, 2.5], "optB88-vdW": [-0.9, 1.7, 3.5], "RPBE": [-0.4, 2.1, 3.9], "range": [1.9, 1.6, 1.4], "range_without_RPBE": [1.4, 1.2, 1.0]}}, "from_the_gas": {"about": "Of an ideal gas that is trapped at every collision, and then either leaves or takes this step, on 15 sites a nm². It assumes a free way to where the path begins, which may be a ready hole in the layer, so the real chance may be orders of magnitude lower.", "collisions_per_site_and_s_at_10_Pa": [20000.0, 18000.0, 16000.0], "log10_chance_per_collision_if_the_way_in_is_free": {"rev-vdW-DF2": [-2.9, -2.8, -2.7], "r²SCAN+rVV10": [-2.4, -2.4, -2.3], "optB88-vdW": [-3.5, -3.3, -3.1], "RPBE": [-10.2, -8.8, -7.8], "range": [7.8, 6.4, 5.5], "range_without_RPBE": [1.1, 0.9, 0.8]}}}, "in_rev-vdW-DF2": {"apart": {"NH3*": "N to 1 Ru", "H*": "H to 3 Ru", "NH2*": "N to 2 Ru"}, "along_the_path": {"before": {"eV_against_the_top_on_the_structures_mesh": -1.09, "parting_N1–H3_Å": 1.02, "bonded": "N to 1 Ru"}, "top": {"eV_against_the_top_on_the_structures_mesh": 0.0, "parting_N1–H3_Å": 1.55, "bonded": "N to 1 Ru; H to 2 Ru"}, "after": {"eV_against_the_top_on_the_structures_mesh": -1.22, "parting_N1–H3_Å": 2.51, "bonded": "N to 2 Ru; H to 3 Ru"}}, "at_the_top": {"bonds_to_the_slab_Å": {"N1–Ru(s)": [2.06], "H3–Ru(s)": [1.93, 1.95]}, "own_bonds_Å": {"N1–H2": 1.02, "N1–H4": 1.02}, "bader_charge_e": -0.28, "bader_charges_e": {"N1": -1.01, "H2": 0.36, "H3": 0.01, "H4": 0.36}, "work_function_eV": {"the_layer_alone": 4.33, "with_it": 4.11}, "wavenumbers_cm-1": "1152i 112 146 433 440 524 622 783 861 1450 3347 3466", "to_the_nearest_spectators_Å": ["H4–H(l) 2.61", "H3–H(l) 3.29"], "structure_Å": "N1 0.00 0.00 1.95; H2 -0.84 -0.01 2.53; H3 -0.03 -1.38 1.24; H4 0.85 -0.02 2.52; Ru(s) -0.01 0.60 -0.03; Ru(s) -1.38 -1.78 -0.07; Ru(s) 1.35 -1.76 -0.08; H(l) 2.00 2.32 2.53; H(l) 2.13 -3.48 2.56"}}, "notes": ["Some of the clean face's values are from a cell of another width."], "doubts": ["The barrier to getting through the layer from the gas has no estimate here, and may be what limits this step."], "run_times": ["a search for a fragment's layers with the learned potential PET-MAD (180 atoms): 3,117 s on 16 vCPUs (AMD EPYC).", "anneals by molecular dynamics, and relaxations with a learned potential, and not DFT (120 atoms): 111 s on one shared H100.", "relaxations with a learned potential, and not DFT (120 atoms): 2 s on one shared H100.", "rev-vdW-DF2 relaxation of a slab in our DFT code, 4 runs (120 atoms): 376 to 642 s each on 16 vCPUs (AMD EPYC).", "rev-vdW-DF2 single point on a slab in our DFT code, with a search for lower electronic states, 4 runs (120 to 124 atoms): 217 to 1,069 s each on 16 vCPUs (AMD EPYC, Intel Xeon).", "a search for a fragment's poses with the learned potential PET-MAD (104 atoms): 155 s on 16 vCPUs (Intel Xeon).", "a search for a step's saddles with the learned potential PET-MAD, 2 runs (104 to 124 atoms): 928 to 1,682 s each on 16 vCPUs (AMD EPYC).", "a search for a fragment's poses among spectators with the learned potential PET-MAD (124 atoms): 247 s on 16 vCPUs (Intel Xeon).", "rev-vdW-DF2 search for a saddle and its ends in our DFT code, with the learned potential PET-MAD choosing the steps (124 atoms): 3,511 s on 16 vCPUs (Intel Xeon).", "r²SCAN+rVV10 single point on a slab in our DFT code, with a search for lower electronic states, 2 runs (120 to 124 atoms): 642 to 756 s each on 16 vCPUs (Intel Xeon).", "optB88-vdW single point on a slab in our DFT code, with a search for lower electronic states, 2 runs (120 to 124 atoms): 126 to 198 s each on 16 vCPUs (AMD EPYC, Intel Xeon).", "RPBE single point on a slab in our DFT code, with a search for lower electronic states, 2 runs (120 to 124 atoms): 87 to 112 s each on 16 vCPUs (AMD EPYC, Intel Xeon).", "rev-vdW-DF2 force constants of an adsorbate by finite differences in our DFT code (124 atoms): 1,236 s on 16 vCPUs (Intel Xeon)."]}